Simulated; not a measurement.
{"formula": "K2Cr2TiS6", "space_group": "C2/m", "property": "altermagnetism and spin splitting", "method": {"name": "r²SCAN", "program": "dft", "known_error": "Its classing of a given order agreed with a second analysis for all 137 antiferromagnets in our tests, so it is as sure as the calculated order and structure."}, "notes": ["These values belong to the calculated collinear order, which may well not be the real one, and another order would have others.", "The remaining notes are on the crystal's structure and ground state.", "r²SCAN can choose the wrong magnetic order, or give one to a crystal that really has none."], "caution": "The crystal's structure or ground state is in some doubt; see the notes after the results.", "structure": {"cell": {"a": 6.09, "b": 10.589, "c": 7.702, "beta": 105.32}, "sites": [["K", "4g", 0, 0.1654, 0], ["Cr", "4h", 0, 0.3321, 0.5], ["Ti", "2c", 0, 0, 0.5], ["S", "4i", 0.278, 0, 0.321], ["S", "8j", 0.2284, 0.1668, 0.6802]], "relaxed_in": "r²SCAN", "starting_structure": "a calculated one from the Alexandria database"}, "values": {"is_altermagnet": false, "largest_spin_moment_within_a_sphere_μB": 2.73}, "ground_state": {"method": "r²SCAN", "program": "dft", "energy_above_hull_meV_per_atom": 0, "magnetic_order": "antiferromagnetic", "kind_of_order_is_decided_in_this_method": false}, "notes_on_the_results": {"notes": ["In the calculated order, spins are opposed in half of the Cr–Cr pairs at 3.51 Å and in none at 3.56 Å. The real crystal's pattern can be another.", "It isn't an altermagnet, since a translation takes one spin's atoms to the other's, which makes the two spins' bands the same at every k-point. None of the orders that were searched is one.", "The remaining notes are on the crystal's structure and ground state.", "In its magnetic order, a distortion shifts atoms by up to 0.01 Å, which is averaged out in the structure that is given.", "Without a U, the gap in r²SCAN of a compound with moments on an open d shell can be several times too narrow."]}}